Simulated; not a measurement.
{"formula": "BaCaCrF7", "space_group": "P2/c", "property": "electronic permittivity and Born charges", "method": {"name": "HSE06 perturbation theory, with the ions held, on the structure from r²SCAN+U (U = 1 eV on Cr), in its magnetic order", "program": "dft", "known_error": "In our tests of HSE06 on 15 magnetic insulators, beside four in which it gave no value or didn't finish, the electronic permittivity was typically 6% from the measured one, and no crystal's mean error was much over 10%, except in two compounds of Eu, whose values were 20 and 51% too high."}, "notes": ["The indices and the reflectance, at normal incidence, hold well below the gap and above the vibrations, and the polarisability is by Clausius and Mossotti's relation. A single permittivity is a mean over directions, and the single index and the reflectance follow from the mean electronic permittivity. The principal indices are listed lowest first, and the birefringence is their spread.", "Tensors have x along a and y in the plane of a and b, and a Born tensor is that of the atom at its site's listed position, with a row for each direction of the field. An element's sites are numbered in the structure's order.", "The structure's stability wasn't tested in HSE06.", "The remaining notes are on the crystal's structure and ground state.", "In our tests on five chlorides and bromides, the gap in r²SCAN with a U was up to 1.5 eV too narrow. We have tested no fluoride, whose gap may be several eV too narrow.", "r²SCAN+U can choose the wrong magnetic order, or give one to a crystal that really has none."], "caution": "The crystal's structure or ground state is in some doubt; see the notes after the results.", "values": {"electronic_permittivity": 2.31, "refractive_index": 1.52, "principal_refractive_indices": [1.513, 1.514, 1.534], "birefringence": 0.021, "reflectance_below_the_gap": 0.043, "electronic_polarisability_Å3_per_formula_unit": 10.1, "electronic_permittivity_tensor": [[2.3, 0, -0.02], [0, 2.29, 0], [-0.02, 0, 2.35]], "born_charges_e": [{"site": "Ba", "mean": 2.67, "tensor": [[2.65, 0.14, -0.03], [0.12, 2.6, 0], [-0.09, -0.05, 2.76]]}, {"site": "Ca1", "mean": 2.43, "tensor": [[2.57, 0, 0.03], [0, 2.24, 0], [0.04, 0, 2.48]]}, {"site": "Ca2", "mean": 2.43, "tensor": [[2.26, 0, -0.11], [0, 2.54, 0], [-0.06, 0, 2.49]]}, {"site": "Cr", "mean": 2.96, "tensor": [[2.87, -0.06, -0.08], [-0.04, 2.89, -0.05], [-0.03, -0.03, 3.11]]}, {"site": "F1", "mean": -1.13, "tensor": [[-1.21, -0.21, -0.28], [-0.15, -1.05, -0.06], [-0.27, -0.08, -1.14]]}, {"site": "F2", "mean": -1.14, "tensor": [[-1.1, -0.17, 0.17], [-0.17, -1.11, 0.14], [0.17, 0.14, -1.21]]}, {"site": "F3", "mean": -1.23, "tensor": [[-1.18, 0.2, 0.2], [0.18, -1.11, 0.18], [0.22, 0.19, -1.41]]}, {"site": "F4", "mean": -1.13, "tensor": [[-0.92, 0.12, 0.14], [0.11, -1.32, -0.4], [0.14, -0.4, -1.16]]}, {"site": "F5", "mean": -1.13, "tensor": [[-1.09, -0.19, 0.09], [-0.25, -1.27, 0.29], [0.1, 0.28, -1.04]]}, {"site": "F6", "mean": -1.13, "tensor": [[-1.26, -0.01, -0.43], [-0.01, -0.89, -0.14], [-0.46, -0.15, -1.23]]}, {"site": "F7", "mean": -1.15, "tensor": [[-1.17, -0.51, 0.26], [-0.51, -1.12, 0.23], [0.23, 0.21, -1.17]]}]}, "structure": {"cell": {"a": 5.409, "b": 5.429, "c": 19.609, "beta": 103.84}, "sites": [["Ba", "4g", 0.1825, 0.2413, 0.4316], ["Ca", "2e", 0, 0.6746, 0.25], ["Ca", "2f", 0.5, 0.2062, 0.25], ["Cr", "4g", 0.3159, 0.2238, 0.6195], ["F", "4g", 0.0055, 0.2845, 0.9436], ["F", "4g", 0.1487, 0.0235, 0.6774], ["F", "4g", 0.2352, 0.3699, 0.3093], ["F", "4g", 0.2502, 0.4973, 0.675], ["F", "4g", 0.3417, 0.0563, 0.0632], ["F", "4g", 0.3733, 0.1307, 0.8155], ["F", "4g", 0.4683, 0.4091, 0.5605]], "relaxed_in": "r²SCAN+U (U = 1 eV on Cr)", "starting_structure": "a calculated one from the Materials Project"}, "ground_state": {"method": "r²SCAN+U", "program": "dft", "energy_above_hull_meV_per_atom": 2, "magnetic_order": "ferromagnetic", "kind_of_order_is_decided_in_this_method": false}, "notes_on_the_results": {"notes": ["The remaining notes are on the crystal's structure and ground state.", "The magnetic order is undecided, since the lowest states are too close to rank with confidence.", "The gap depends on the order: in r²SCAN+U and on the same k-points, another state, with opposed spins and no net moment, has a gap that is 0.07 eV wider."]}, "run_times": {"this_property": ["HSE06 single point (40 atoms, 9 k-points, spin-polarised): 76 s on 16 vCPUs (AMD EPYC).", "HSE06 DFPT permittivity and Born charges with their ground state (40 atoms, 9 k-points, spin-polarised): 21 min on 32 vCPUs (AMD EPYC).", "Together these used 11 vCPU-hours."]}}